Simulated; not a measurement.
{"molecule": "Zn(OEt)2", "what": "The cross section and rate for the ionisation of diethoxozinc by electrons, with its polarisability, in the gas", "formula": "C4H10O2Zn", "ligands": {"OEt": "ethoxo"}, "about": "Each species is calculated as one molecule in vacuum, in its lowest form found. Molecules are chosen to fill series, and some have never been made.", "series": ["The ions of M(OEt)2, in the gas", "The ions of Zn(OEt)X, in the gas", "The ions of ZnX2, in the gas", "The ions of ZnH₂₋ₙ(OEt)ₙ, in the gas", "The ions of ZnMe₂₋ₙ(OEt)ₙ, in the gas", "The ions of ZnEt₂₋ₙ(OEt)ₙ, in the gas", "The ions of ZnCl₂₋ₙ(OEt)ₙ, in the gas"], "method": {"structure": "The lowest form found of the neutral, a singlet, from starts that the learned potential OrbMol-v2 proposed. It was relaxed in ωB97X-D3(BJ), in PySCF.", "cross_section": "The binary-encounter-Bethe (BEB) model of Kim and Rudd (Phys. Rev. A 50, 3954), a formula with no fitted constant, on the binding and kinetic energies of Hartree–Fock orbitals from PySCF 2.15.1. Those are in def2-TZVP. The level with the largest share (65%) of the orbital that ωB97X-D3(BJ)'s ion lacks is moved to ωB97M-V's vertical ionisation energy, as is any that lies above that, and the others keep Hartree–Fock's energies, which are often too deep. The rates depend strongly on those levels, so they're rougher than the peak. It's the total over all the ions that a collision gives, but leaves out excitation followed by autoionisation. Orbitals of like energies are listed together. Atoms beyond Ne have that basis uncontracted, and SBKJC core potentials, after Huo and Kim (Chem. Phys. Lett. 319, 576). Ionisation from those cores is left out.", "on_G₀W₀'s_levels": "The same sum, on ωB97X-D3(BJ)'s orbitals in that basis, with their binding energies from PySCF's G₀W₀ (density-fitted, by analytic continuation), and with no level moved. Each estimates a band of the photoelectron spectrum, without spin–orbit coupling, though beyond about 20 eV a real band often breaks up into satellites. Levels that DFT puts deeper than 40 eV only keep DFT's energies, and are marked so. A level's make-up is Löwdin's, in the free atoms' orbitals.", "dipole_and_polarisability": "ωB97M-V without its VV10 term, in PySCF, with all electrons in x2c-TZVPPall and diffuse functions. The polarisability is the electronic part alone, from the dipole in small static fields."}, "checks_against_measurements": ["On 13 measured peak cross sections of main-group molecules (etchants, CO2 and halides of Si, Ga, Ge and Sn), BEB on Hartree–Fock's levels is off by a mean of 1.54 Å² (20.6%), and it misses the limits that were set beforehand (20% in values, 50% in their differences, and 85% of those with the right sign). Its mean signed error is -9.8%, and its largest is 3.71 Å². Its differences between related molecules are 38% off, and 10 of the 11 that are clearly not zero have the right sign. On those 13, BEB on G₀W₀'s levels is off by 22.7%, and misses the limits too. On 7 more (alcohols, oxides of nitrogen and C2H2), which are too few to judge, the two are off by 12.5% and 20.6%, or 16.1% and 19.5% with a rough value for SiMe4.", "The rates, and the cross sections away from the peak, aren't checked.", "On 240 measured photoelectron bands up to 20 eV, of 50 small closed-shell molecules with no metal (matched in order), G₀W₀ is off by a mean of 0.24 eV (1.6%) and at most 1.0 eV, which passes the limit of 3% that was set beforehand. On 58 measured first bands of closed shells, many with heavy atoms, G₀W₀ is off by a mean of 0.15 eV (1.3%) and at most 0.5 eV, which passes the limit of 3% that was set beforehand. Radicals' aren't checked.", "On 16 measured polarisabilities (of hydrides, halides, three metallocenes and OsO4), ωB97M-V is off by a mean of 0.31 Å³ (3.6%), which passes the limit of 6% that was set beforehand, as do its trends. It had no case like this one, so this counts as unchecked."], "vertical_ionisation_energy_eV": {"ωB97M-V": 9.57, "PBE0-D3(BJ)": 9.08, "r²SCAN-D4": 8.71, "B2GP-PLYP-D3(BJ)": 9.69}, "Hartree–Fock_orbitals_[binding_eV,kinetic_eV,electrons]": [[11.1, 57.4, 2, "moved to the ionisation energy"], [11.3, 54.8, 4], [11.8, 56.4, 2], [14.1, 37.5, 4], [14.4, 34.1, 4], [15.4, 65.7, 2], [15.5, 45.1, 2], [16.4, 43.5, 2], [16.6, 37.2, 2], [17.2, 32.5, 2], [17.3, 28.1, 2], [21.1, 193.2, 2], [22.0, 243.0, 2], [22.1, 292.8, 6], [22.4, 102.6, 2], [23.1, 106.9, 2], [27.3, 41.2, 4], [35.2, 69.7, 4], [106.5, 151.1, 6], [158.8, 79.1, 2], [306.1, 436.0, 8], [558.2, 794.5, 4]], "BEB_cross_section_Å²": {"10 eV": 0.0408, "12 eV": 0.346, "15 eV": 1.41, "20 eV": 4.44, "30 eV": 9.42, "50 eV": 14.1, "70 eV": 15.6, "100 eV": 15.7, "200 eV": 13.3, "500 eV": 8.36, "1000 eV": 5.25}, "its_peak": {"eV": 87, "Å²": 15.8}, "BEB_rate_coefficient_for_Maxwellian_electrons_m³_per_s": {"kT = 2 eV": {"value": 2.4e-16, "with_the_methods'_highest_and_lowest_ionisation_energies": [2.3e-16, 3.2e-16]}, "kT = 3 eV": {"value": 2.2e-15, "with_the_methods'_highest_and_lowest_ionisation_energies": [2.1e-15, 2.5e-15]}, "kT = 5 eV": {"value": 1.6e-14, "with_the_methods'_highest_and_lowest_ionisation_energies": [1.6e-14, 1.7e-14]}, "kT = 10 eV": {"value": 9.3e-14, "with_the_methods'_highest_and_lowest_ionisation_energies": [9.3e-14, 9.7e-14]}}, "on_G₀W₀'s_levels": {"G₀W₀_levels_[binding_eV,kinetic_eV,electrons,make-up]": [[9.9, 64.8, 4, "72% O 2p"], [10.3, 56.4, 2, "70% O 2p"], [10.7, 60.0, 2, "60% O 2p"], [13.3, 39.6, 4, "45% C 2p, 35% H 1s"], [13.5, 34.0, 4, "48% C 2p, 34% H 1s"], [14.1, 103.2, 2, "32% C 2p, 28% O 2p"], [14.4, 45.2, 2, "50% C 2p, 39% O 2p"], [15.2, 68.0, 2, "45% C 2p, 20% H 1s"], [15.4, 45.2, 2, "51% C 2p"], [16.0, 50.1, 2, "57% C 2p, 25% H 1s"], [16.1, 29.7, 2, "60% C 2p, 25% H 1s"], [17.6, 213.3, 2, "67% Zn 3d"], [17.6, 257.2, 4, "84% Zn 3d"], [17.6, 301.6, 4, "98% Zn 3d"], [20.2, 41.7, 2, "31% C 2s, 30% H 1s"], [20.5, 57.8, 2, "28% C 2s, 26% H 1s"], [24.0, 42.0, 4, "50% C 2s, 27% H 1s"], [29.9, 69.5, 4, "64% O 2s"], [90.9, 150.4, 6, "100% Zn 3p", "DFT's"], [138.1, 78.7, 2, "99% Zn 3s", "DFT's"], [280.1, 435.6, 8, "99% C 1s", "DFT's"], [522.2, 793.9, 4, "100% O 1s", "DFT's"]], "BEB_cross_section_Å²": {"10 eV": 0.0139, "12 eV": 0.593, "15 eV": 2.0, "20 eV": 5.53, "30 eV": 11.0, "50 eV": 16.1, "70 eV": 17.6, "100 eV": 17.7, "200 eV": 15.0, "500 eV": 9.4, "1000 eV": 5.9}, "its_peak": {"eV": 86, "Å²": 17.8}, "BEB_rate_coefficient_for_Maxwellian_electrons_m³_per_s": {"kT = 2 eV": 3.3e-16, "kT = 3 eV": 2.9e-15, "kT = 5 eV": 2e-14, "kT = 10 eV": 1.1e-13}, "agreement": "Its first level, at 9.83 eV, is 3% above ωB97M-V's vertical ionisation energy. Its peak is 13% above that on Hartree–Fock's levels, and its rate at kT = 3 eV is 33% above theirs."}, "in_ωB97M-V": {"dipole_moment_D": 1.97, "mean_polarisability_Å³": 12.2}, "atoms_in_ωB97X-D3(BJ)_Å": "Zn 0.000 0.000 0.000; C 2.840 -0.541 -0.893; C 2.350 -1.495 0.190; O 0.956 -1.436 0.402; H 2.337 -0.748 -1.852; H 2.638 0.510 -0.612; H 3.927 -0.630 -1.052; H 2.886 -1.283 1.135; H 2.609 -2.532 -0.095; C -0.539 1.318 -2.672; C -1.462 1.799 -1.559; O -1.039 1.409 -0.270; H -0.503 0.213 -2.704; H -0.883 1.660 -3.661; H 0.486 1.695 -2.518; H -2.488 1.427 -1.749; H -1.516 2.903 -1.582", "run_times": ["ωB97X-D3(BJ) relaxations of a neutral species, with its vibrations, and its single points in four functionals and with spin–orbit coupling, and its ions at that structure, its Hartree–Fock orbitals and its dipole in small fields, in PySCF (17 atoms): 646 s on 8 vCPUs (AMD EPYC).", "ωB97X-D3(BJ) single points of a neutral and its cation, with the neutral's Hartree–Fock orbitals and G0W0 levels, in PySCF (17 atoms): 115 s on 8 vCPUs (AMD EPYC)."]}